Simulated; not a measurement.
{"formula": "C10H5Cl2NO2", "space_group": "P-1", "property": "orbital make-up of the electronic states", "method": {"name": "r²SCAN+rVV10, with Löwdin's projections of the states", "program": "our DFT code", "known_error": "In our tests on 61 crystals, our DFT code and VASP agreed within 0.05 eV on a centre and 1 point on a share nine times in ten, but another choice of orbitals often changes a share by 10 to 60% of itself, and typically moves a centre by 0.1 eV, or by 0.3 for an early metal's d and 0.7 for a metal's p."}, "notes": ["Our DFT code projects the states on free atoms' orbitals, made orthogonal by Löwdin's method, and our own script averages over energy, so counts and shares are approximate.", "A shell's centre is the mean energy of the middle 80% of its filled states, over all its element's atoms, and its marks are the means around their 10% and 90% points. Its count includes its share of the bonds, so a formally empty shell has one too.", "Energies are from the valence-band top, and states are counted down to −12 eV. A shell may have gaps between its marks, so its centre is a mean and needn't be a level. Weight in a distant band can pull a mark far out, and the centre too.", "The shares of the highest filled and the lowest empty state are means over any states that are degenerate with them. Those within 0.3 eV can differ, since a flatter band nearby can outweigh that state.", "The rest of the states lies in shells that aren't named, such as most elements' outer s, or in no orbital, as between the atoms.", "The remaining notes are on the crystal's structure and ground state.", "In a crystal of molecules, the gap in r²SCAN+rVV10 was typically 35 to 45% narrower than by G₀W₀ in our tests."], "caution": "Some of these results are doubtful; see the notes after them.", "structure": {"cell": {"a": 7.344, "b": 8.371, "c": 8.632, "alpha": 103.41, "beta": 94.63, "gamma": 118.73}, "sites": [["C", "2i", 0.1308, 0.0838, 0.33], ["C", "2i", 0.1587, 0.4525, 0.7595], ["C", "2i", 0.2205, 0.645, 0.7823], ["C", "2i", 0.211, 0.291, 0.3495], ["C", "2i", 0.2153, 0.4123, 0.4972], ["C", "2i", 0.2821, 0.723, 0.6592], ["C", "2i", 0.2813, 0.6065, 0.5121], ["C", "2i", 0.2806, 0.3691, 0.2266], ["C", "2i", 0.346, 0.6774, 0.3807], ["C", "2i", 0.3485, 0.5614, 0.2411], ["H", "2i", 0.1046, 0.1407, 0.6453], ["H", "2i", 0.109, 0.389, 0.8561], ["H", "2i", 0.3309, 0.8708, 0.6736], ["H", "2i", 0.3911, 0.8238, 0.391], ["H", "2i", 0.3992, 0.6145, 0.14], ["O", "2i", 0.0702, 1.0105, 0.6607], ["O", "2i", 0.2419, 0.0136, 0.3093], ["N", "2i", 0.1581, 0.3415, 0.6235], ["Cl", "2i", 0.2229, 0.7794, 0.9677], ["Cl", "2i", 0.2736, 0.2275, 0.0425]], "relaxed_in": "r²SCAN+rVV10", "starting_structure": "a measured one from the Crystallography Open Database"}, "values": {"filled_shells": {"C 2p": {"electrons_per_atom": 2.6, "centre_eV": -5.17, "lower_mark_eV": -9.9, "upper_mark_eV": -1.0}, "H 1s": {"electrons_per_atom": 0.6, "centre_eV": -6.17, "lower_mark_eV": -10.6, "upper_mark_eV": -3.3}, "O 2p": {"electrons_per_atom": 4.7, "centre_eV": -3.72, "lower_mark_eV": -8.0, "upper_mark_eV": -0.8}, "N 2p": {"electrons_per_atom": 3.5, "centre_eV": -4.17, "lower_mark_eV": -9.5, "upper_mark_eV": -0.9}, "Cl 3p": {"electrons_per_atom": 5.0, "centre_eV": -3.0, "lower_mark_eV": -6.3, "upper_mark_eV": -1.1}}, "shares_within_0.3_eV_of_the_valence_band_top_percent": {"C 2p": 64, "Cl 3p": 20, "O 2p": 8, "N 2p": 7, "the rest": 1}, "shares_within_0.3_eV_of_the_conduction_band_bottom_percent": {"C 2p": 78, "N 2p": 14, "Cl 3p": 2, "O 2p": 2, "the rest": 4}, "shares_of_the_highest_filled_state_percent": {"C 2p": 59, "Cl 3p": 25, "O 2p": 10, "N 2p": 5, "the rest": 1}, "shares_of_the_lowest_empty_state_percent": {"C 2p": 79, "N 2p": 13, "Cl 3p": 2, "O 2p": 2, "the rest": 4}}, "ground_state": {"method": "r²SCAN+rVV10", "program": "our DFT code", "energy_above_hull_meV_per_atom": 262, "magnetic_order": "none"}, "notes_on_the_results": {"notes": ["What a shell has below the lowest energy that is counted, as in the 2s bands of N, O and F, is left out, so its count can be short. That limit may run through a band here, so the marks and centres of H 1s may depend on it.", "The remaining notes are on the crystal's structure and ground state.", "Its volume ends 7% smaller than in the measured structure from which it began. The calculation leaves out thermal and zero-point expansion."]}, "run_times": {"this_property": ["Our DFT code, r²SCAN+rVV10 single point with density of states (40 atoms, 48 k-points, 504-point k-mesh for the density of states): 1.7 min on 16 vCPUs (AMD EPYC)."]}}